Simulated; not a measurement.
{"formula": "SrCu2GeS4", "space_group": "P3_221", "property": "point defect", "of": {"defect": "Cu on Sr's site"}, "method": {"name": "HSE06 supercell at one k-point, with the atoms held where r²SCAN left them after a search in PBEsol, and corrected for its size", "program": "VASP 6.6.1, with our DFT code for the band gap and the permittivities, and pydefect 0.10.1 for the correction", "known_error": "This sort of defect wasn't checked systematically, but donors' levels deeper than 0.1 eV were 0.3 eV from measured ones on average, and anion vacancies' 0.5 eV."}, "notes": ["Charges from +1 to −3 were calculated, in a supercell of 72 atoms whose images lie 10.6 Å apart. There, at one mean-value k-point, away from Γ, VASP relaxed 17 defect structures with PBEsol, and then, with r²SCAN, the best at each charge that the defect held. A relaxation stops, often at its first step in the second functional, once it is predicted to gain under 4 meV more in the first or 8 meV in the second, and that gain is counted. One that runs out of steps may have up to 50 meV left. The size correction (after Kumagai and Oba) uses a static permittivity of 10.7 to 11.0 by axis.", "VASP then ran HSE06 on four of the defect's structures and on the perfect cell, with the atoms held. Those are the states that were stable in r²SCAN or might become so, with any other spin that lay lowest in PBEsol but that neither of the two could hold, and the hybrid hasn't tested any other charge. The valence-band top is the perfect cell's highest level, moved by r²SCAN's step from its k-point to the true top, and the gap of 2.4 eV is HSE06's by our DFT code.", "Where Cu has a partly filled d or f shell, its levels are less sure, since its structures and spins come from semilocal functionals, and a hybrid too can misplace such a shell.", "Only the nearest neighbours are listed, so longer bonds may be left out.", "The remaining notes are on the crystal's structure and ground state.", "r²SCAN puts Cu's and Ag's filled d levels too high, so such a compound's gap is typically 0.6 to 1.1 eV too narrow, and can close."], "caution": "Some of these results are doubtful; see the notes after them.", "structure": {"cell": {"a": 6.138, "c": 15.208}, "sites": [["Sr", "3a", 0.4454, 0, "2/3"], ["Cu", "6c", 0.0752, 0.4237, 0.5782], ["Ge", "3b", 0.2854, 0, "1/6"], ["S", "6c", 0.0371, 0.5277, 0.948], ["S", "6c", 0.1022, 0.7674, 0.5022]], "relaxed_in": "r²SCAN", "starting_structure": "a measured one from the Crystallography Open Database"}, "values": {"host_band_gap_eV": 2.39, "stable_charges": null, "transition_levels": [{"charges": "0/-1", "above_valence_band_eV": null, "below_conduction_band_eV": null}, {"charges": "-1/-3", "above_valence_band_eV": null, "below_conduction_band_eV": null}]}, "ground_state": {"method": "r²SCAN", "program": "our DFT code", "energy_above_hull_meV_per_atom": 0, "magnetic_order": "none"}, "notes_on_the_results": {"notes": ["A carrier that is widely spread in r²SCAN isn't shown to be localised in the hybrid. In so small a cell its exchange with itself and the size correction then make its level too deep, so that isn't settled. In our tests such acceptors came out 0.15 to 0.35 eV deeper than measured.", "As the Fermi level rises through the gap, the defect's charge seems to go from 0 to −1, then −3. (0/−1) isn't settled, and came out 0.16 eV above the valence-band top and 2.23 eV below the conduction-band bottom. (−1/−3) isn't settled: at a charge of −2, the search for a trapped hole found only one that has at most a quarter of its orbital on any one atom, and whose depth this method can't give. Such a carrier can still be a small polaron that one atom shares with its neighbours. By r²SCAN or r²SCAN+rVV10, with the self-interaction taken out, most that we examined had over two thirds of their orbital on seven atoms. Whatever that state's energy, the charges −1 and −3 cross 2.16 eV above the valence-band top and 0.23 eV below the conduction-band bottom. The charge of −1 may not be stable at all, since the state at a charge of −2 may lie lower. No positive state was found to be stable in the gap (though the crossing (+1/0) lies only 0.18 eV inside the valence band).", "Counting from the valence-band top, the study from r²SCAN's energies, in the same gap, has (0/−1) at 0.03 eV; (−1/−3) unsettled at 1.99 eV.", "At a charge of −1, it has 3 S at 2.27 to 2.39 Å and 3 Cu at 2.53 to 3.44 Å, where Sr had 8 S at 3.11 to 3.20 Å and 6 Cu at 3.38 to 3.76 Å (of which 3 Cu are now 3.98 to 4.22 Å away and 5 S are now 3.40 to 4.41 Å away), and lies 1.4 Å off the site. At a charge of 0, with one unpaired electron and 35% of the atoms' spin on three Cu and one S, it has 3 S at 2.27 to 2.39 Å and 3 Cu at 2.60 to 3.37 Å, where Sr had 8 S at 3.11 to 3.20 Å and 6 Cu at 3.38 to 3.76 Å (of which 3 Cu are now 4.05 to 4.16 Å away and 5 S are now 3.49 to 4.32 Å away), and lies 1.4 Å off the site. At a charge of −3, it has 3 S at 2.22 to 2.35 Å and 4 Cu at 2.41 to 3.88 Å, where Sr had 8 S at 3.11 to 3.20 Å and 6 Cu at 3.38 to 3.76 Å (of which 2 Cu are now 4.16 to 4.26 Å away and 5 S are now 3.36 to 4.58 Å away), and lies 1.5 Å off the site, and one S atom has moved 1.5 Å off its site.", "The remaining notes are on the crystal's structure and ground state.", "The crystal's relaxation began in space group P3_2 with 24 atoms in the primitive cell, and ended within 0.03 Å of the higher symmetry of space group P3_221.", "An estimate puts this formula's other structure higher. It rests on a stored DFT result in ABINIT's r²SCAN, shifted by a fit to the scale of our DFT code's r²SCAN. Only the shift depends on a structure that a learned potential relaxed."]}, "run_times": {"this_property": ["Our DFT code, r²SCAN single point, 2 runs (24 atoms): 23 s (72 k-points) and 28 s (32 k-points) on 4 vCPUs.", "Our DFT code, HSE06 single point with band energies (24 atoms, 32 k-points, bands at 4 k-points): 4.4 min on 16 vCPUs (AMD EPYC).", "Our DFT code, r²SCAN single point with band energies (24 atoms, 50 k-points, bands at 4 k-points): 16 s on 16 vCPUs (AMD EPYC).", "Our DFT code, r²SCAN DFPT Γ-point phonons, permittivity and Born charges with their ground state (24 atoms, 36 k-points, further k-points of its own for the field's response): 4.0 min on 16 vCPUs (Intel Xeon).", "pydefect, finite-size charge corrections, 26 runs: 2 to 6 s each on 4 vCPUs, summing to 76 s.", "Its runs, timed or not, include those on the perfect crystal, and the semilocal search for the defect's structures."]}}